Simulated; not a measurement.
{"formula": "V14MoRh", "space_group": "P4/mmm", "property": "magnetic moments under pressure", "method": {"name": "r²SCAN, from cells of slightly less and more volume with the shape and atoms relaxed, at 0 K", "program": "dft", "known_error": "In our tests of r²SCAN on three strongly magnetic metals, the net moment's fall with pressure was within 12% of the measured one in two of them, but three times too small in YFe₂, and in 29 crystals whose d ln m/d ln V was 1 or more, another meta-GGA found no magnetic order in half, and typically differed by a factor of two in the rest."}, "notes": ["The remaining notes are on the crystal's structure and ground state.", "r²SCAN can give a metal moments that are too large, or that the real one lacks, and can choose the wrong order."], "caution": "The crystal's structure or ground state is in some doubt; see the notes after the results.", "values": {"log_moment_slope_with_log_volume": 21.9, "hydrostatic_bulk_modulus_GPa": 194}, "structure": {"cell": {"a": 5.974, "c": 5.992}, "sites": [["V", "1a", 0, 0, 0], ["V", "1c", 0.5, 0.5, 0], ["V", "2e", 0, 0.5, 0.5], ["V", "2f", 0, 0.5, 0], ["V", "8r", 0.2495, 0.2495, 0.2471], ["Mo", "1b", 0, 0, 0.5], ["Rh", "1d", 0.5, 0.5, 0.5]], "relaxed_in": "r²SCAN", "starting_structure": "a guess, made by putting other elements into another crystal's structure, and relaxing or resizing it with learned potentials"}, "ground_state": {"method": "r²SCAN", "program": "dft", "energy_above_hull_meV_per_atom": 10, "magnetic_order": "ferromagnetic", "kind_of_order_is_decided_in_this_method": false}, "notes_on_the_results": {"notes": ["With 2% less and more volume (steps of 0.02 in ln V), and the shape and atoms relaxed, in the same magnetic order, the pressure changes by +4.08 and −3.67 GPa, which is a bulk modulus of 194 GPa. Each 1% of volume changes a by 0.33% and c by 0.34%.", "The integral of the spin density's size, which is 0.14 μB per atom, changes by −43.53% when squeezed and by +43.92% when stretched, so d ln m/d ln V is 21.86. The net moment changes by −0.623 and +0.546 μB per formula unit.", "The remaining notes are on the crystal's structure and ground state.", "The magnetic order is undecided, since the lowest states are too close to rank with confidence."]}, "run_times": {"this_property": ["r²SCAN relaxation in a fixed cell, 6 runs (16 atoms, 432 k-points, spin-polarised, 3 steps): 47 to 85 s each on 16 vCPUs (Intel Xeon), summing to 6.3 min."]}}